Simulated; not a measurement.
{"formula": "Ca4Au2Ge", "space_group": "R-3m", "property": "electric field gradients and quadrupole couplings", "method": {"name": "r²SCAN", "program": "dft", "known_error": "These runs use's own PAW data, which differ from the ground state's."}, "notes": ["The gradients are for atoms at rest. Vzz is the tensor's principal value of largest size. A coupling is the size of eQVzz/h, for the isotope's tabulated quadrupole moment Q (Stone, IAEA, INDC(NDS)-0833, 2021). A site's number counts its element's sites in the structure's order.", "Spin–orbit coupling is left out, which can move the gradients at and beside Au. In our tests it moved some heavy elements' by next to nothing, and Bi's in Bi₂Se₃ by over half."], "caution": "Some of these results are doubtful; see the notes after them.", "values": {"sites": {"Ca1": {"Vzz_1e21_V_per_m2": -1.89, "asymmetry": 0.0, "isotope": "43Ca", "quadrupole_coupling_size_MHz": 1.87, "highest_NQR_line_MHz": 0.401}, "Ca2": {"Vzz_1e21_V_per_m2": 1.95, "asymmetry": 0.0, "isotope": "43Ca", "quadrupole_coupling_size_MHz": 1.93, "highest_NQR_line_MHz": 0.413}, "Au": {"Vzz_1e21_V_per_m2": -2.69, "asymmetry": 0.0, "Vzz_axis": "along c (towards a neighbouring Ca)", "isotope": "197Au", "quadrupole_coupling_size_MHz": 35.5, "highest_NQR_line_MHz": 17.8}, "Ge": {"Vzz_1e21_V_per_m2": 1.86, "asymmetry": 0.0, "isotope": "73Ge", "quadrupole_coupling_size_MHz": 8.79, "highest_NQR_line_MHz": 1.47}}}, "structure": {"cell": {"a": 5.062, "c": 25.195}, "sites": [["Ca", "6c", 0, 0, 0.1243], ["Ca", "6c", 0, 0, 0.3744], ["Au", "6c", 0, 0, 0.2463], ["Ge", "3a", 0, 0, 0]], "relaxed_in": "r²SCAN", "starting_structure": "a calculated one from the Alexandria database"}, "ground_state": {"method": "r²SCAN", "program": "dft", "energy_above_hull_meV_per_atom": 84, "magnetic_order": "none"}, "notes_on_the_results": {"notes": ["At Au, a coarser mesh of k-points changes the gradient by 6%.", "By Löwdin's projections in the DFT code, Au's d orbitals hold 9.70 electrons, and dxy + dx²−y² − (dxz + dyz)/2 − dz² is 0.00, with z along the axis of Vzz. These counts move charge from anions to cations, so they compare only between sites with like neighbours, and to about 0.03 electron. A positive imbalance makes Vzz more positive, but uneven p orbitals, which aren't counted, often outweigh it.", "The gradient at Au is less sure than the known error says. Those of linear gold(I) were 11 to 38% too small, and those of square-planar gold(III) up to 1.9 mm/s off, most of all where the measured one is near zero.", "At Ca1, Ca2 and Ge, a coarser mesh of k-points may change the gradient by up to a quarter, or by 0.04 × 10²¹ V/m² where it is small."]}, "run_times": {"this_property": ["r²SCAN single point with electric field gradients (7 atoms, 2,048 k-points): 2.2 min on 4 vCPUs (Intel Xeon).", "r²SCAN single point with electric field gradients on a coarser k-mesh as a check (7 atoms, 1,323 k-points): 36 s on 4 vCPUs (Intel Xeon).", "r²SCAN single point (7 atoms, 500 k-points): 9 s on 4 vCPUs (AMD EPYC).", "Together these used 12 vCPU-minutes."]}}